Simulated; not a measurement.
{"formula": "SrCeCuSeS2", "space_group": "Cmcm", "property": "orbital make-up of the electronic states", "method": {"name": "r²SCAN, with Löwdin's projections of the states", "program": "our DFT code", "known_error": "In our tests on 61 crystals, our DFT code and VASP agreed within 0.05 eV on a centre and 1 point on a share nine times in ten, but another choice of orbitals often changes a share by 10 to 60% of itself, and typically moves a centre by 0.1 eV, or by 0.3 for an early metal's d and 0.7 for a metal's p."}, "notes": ["Our DFT code projects the states on free atoms' orbitals, made orthogonal by Löwdin's method, and our own script averages over energy, so counts and shares are approximate.", "A shell's centre is the mean energy of the middle 80% of its filled states, over all its element's atoms, and its marks are the means around their 10% and 90% points. Its count includes its share of the bonds, so a formally empty shell has one too.", "Energies are from the valence-band top, and states are counted down to −12 eV, or −17 for Ce 5d, Se 4p and S 3p. A shell may have gaps between its marks, so its centre is a mean and needn't be a level. Weight in a distant band can pull a mark far out, and the centre too.", "The shares of the highest filled and the lowest empty state are means over any states that are degenerate with them. Those within 0.3 eV can differ, since a flatter band nearby can outweigh that state.", "The rest of the states lies in shells that aren't named, such as most elements' outer s, or in no orbital, as between the atoms. Most metals' empty p shells aren't projected on, so their neighbours' counts and shares take in part of that weight.", "The empty d shell of Sr is projected on for the shares, and not for the counts.", "The d shells of Sr and Ce are wide enough to take in part of the neighbours' states, so their weight in the filled states can be too high.", "These states are calculated without spin–orbit coupling, which would split Ce 4f and Se 4p.", "The remaining notes are on the crystal's structure and ground state.", "r²SCAN leaves the 4f electron of trivalent Ce at the Fermi level, which can make an insulator a metal. A partly filled 4f shell has several states in r²SCAN, and a calculation can end in one that is up to 0.1 eV per atom above the lowest.", "Beside the open 4f shell of trivalent Ce, Eu or Yb, the gap in r²SCAN usually opens at the 4f levels, and was 4 to 8 times too narrow in our tests on five oxides.", "r²SCAN can choose the wrong magnetic order, or give one to a crystal that really has none."], "caution": "The crystal's structure or ground state is in some doubt; see the notes after the results.", "values": {"filled_shells": {"Ce 5d": {"electrons_per_atom": 1.8, "centre_eV": null, "lower_mark_eV": null, "upper_mark_eV": -1.9}, "Ce 4f": {"electrons_per_atom": 1.3, "centre_eV": -0.25, "lower_mark_eV": -2.4, "upper_mark_eV": 0.0}, "Cu 3d": {"electrons_per_atom": 9.7, "centre_eV": -2.69, "lower_mark_eV": -4.1, "upper_mark_eV": -1.5}, "Se 4p": {"electrons_per_atom": 4.9, "centre_eV": -3.65, "lower_mark_eV": -5.2, "upper_mark_eV": -1.6}, "S 3p": {"electrons_per_atom": 4.9, "centre_eV": -3.52, "lower_mark_eV": -4.8, "upper_mark_eV": -1.8}}, "shares_within_0.3_eV_of_the_valence_band_top_percent": {"Ce 4f": 99, "Cu 3d": 1}, "shares_within_0.3_eV_of_the_conduction_band_bottom_percent": {"Ce 5d": 41, "Ce 4f": 29, "Sr 4d": 19, "S 3p": 3, "Cu 3d": 3, "Se 4p": 1, "the rest": 4}, "shares_of_the_highest_filled_state_percent": {"Ce 4f": 99, "Cu 3d": 1}, "shares_of_the_lowest_empty_state_percent": {"Ce 5d": 56, "Sr 4d": 28, "Cu 3d": 6, "S 3p": 3, "Se 4p": 2, "the rest": 5}}, "structure": {"cell": {"a": 4.073, "b": 13.252, "c": 11.028}, "sites": [["Sr", "4c", 0, 0.2379, 0.25], ["Ce", "4a", 0, 0, 0], ["Cu", "4c", 0, 0.527, 0.25], ["Se", "4c", 0, 0.9157, 0.25], ["S", "8f", 0, 0.3664, 0.5836]], "relaxed_in": "r²SCAN", "starting_structure": "a calculated one from the Open Quantum Materials Database"}, "ground_state": {"method": "r²SCAN", "program": "our DFT code", "energy_above_hull_meV_per_atom": 14, "magnetic_order": "antiferromagnetic", "kind_of_order_is_decided_in_this_method": false}, "notes_on_the_results": {"notes": ["Part of Ce 5d lies far down, among the s bands, which pull its lower mark down to −12.6 eV, and can pull its centre too, which comes out at −4.56 eV, so neither is given as a value.", "The remaining notes are on the crystal's structure and ground state.", "The magnetic order is undecided, since the states that were compared may fill their orbitals differently."]}, "run_times": {"this_property": ["Our DFT code, r²SCAN single point with density of states, 2 runs (24 atoms, 60 k-points, 315-point k-mesh for the density of states, spin-polarised): 2.9 to 5.2 min each on 16 vCPUs (Intel Xeon).", "Of these, the runs added for the analysis of the shells (methods run: r²SCAN) used 46 vCPU-minutes.", "Of these, the runs added for the analysis of the band edges (methods run: r²SCAN) used 82 vCPU-minutes.", "A calculation may also rest on runs that weren't added for it."]}}